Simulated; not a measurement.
{"formula": "Nb8Fe", "space_group": "Fmmm", "property": "magnetic ground state among collinear orders", "method": {"name": "r²SCAN", "program": "dft", "known_error": "On metals of V to Ni other than oxides and halides in our tests, it told rightly whether a magnet has a net moment or is an antiferromagnet in 82 of 96, made strong magnets' net moments 14% too large on average, and gave moments to 13 of 22 that have no magnetic order. Its competing phases and elements may have used any of our builds. Put on one zero, their energies agreed within 0.13 meV per atom in nine of ten, but about one magnetic run in fifty ended in another state."}, "notes": ["The moments are spins alone, and a site's is that within a sphere whose radius is about 0.4 of its atom's shortest bond.", "A label such as Nb1 counts that element's sites, in the structure's order.", "r²SCAN puts the magnetic metals Cr, Fe and Co too low in energy beside many of their compounds, so one that has been made can seem unstable, most of all where that element is among its competing phases.", "Plain r²SCAN's moments in the antiferromagnetic metals that we tested were about right where the measured ones are large, but 1 to 2 μB too high where those are about 2 μB or less. Plain r²SCAN also gives moments, small or large, to many metals that have no magnetic order."], "caution": "Some of these results are doubtful; see the notes after them.", "structure": {"cell": {"a": 4.644, "b": 9.806, "c": 13.659}, "sites": [["Nb", "8h", 0, 0.3375, 0], ["Nb", "8i", 0, 0, 0.3361], ["Nb", "16m", 0, 0.1641, 0.1636], ["Fe", "4a", 0, 0, 0]], "relaxed_in": "r²SCAN", "starting_structure": "a calculated one from the Alexandria database"}, "values": {"magnetic_order": "antiferromagnetic", "kind_of_order_is_decided_in_this_method": true, "net_moment_μB_per_formula_unit": 0.0, "site_moments_μB": {"Nb1": [0.2, -0.2], "Nb2": [0.06, -0.06], "Nb3": [0.1, -0.1], "Fe": [2.21, -2.21]}, "list_of_orders": [{"order": "the ground state's order (spins opposed in none of the Fe–Fe pairs at 4.59 Å, all at 5.44 Å and all at 7.25 Å)", "energy_meV_per_magnetic_atom": -21}, {"order": "spins opposed in none of the Fe–Fe pairs at 4.59 Å, all at 5.44 Å and half at 7.25 Å", "energy_meV_per_magnetic_atom": -17.0}, {"order": "spins opposed in none of the Fe–Fe pairs at 4.59 Å, all at 5.44 Å and none at 7.25 Å", "energy_meV_per_magnetic_atom": -11.8}, {"order": "spins opposed in all of the Fe–Fe pairs at 4.59 Å, half at 5.44 Å and half at 7.25 Å", "energy_meV_per_magnetic_atom": -7.7}, {"order": "parallel spins", "energy_meV_per_magnetic_atom": 0}]}, "ground_state": {"method": "r²SCAN", "program": "dft", "energy_above_hull_meV_per_atom": 55}, "notes_on_the_results": {"notes": ["By their coarse meshes of k-points, the list's energies can be several meV off.", "Spins are parallel out to 4.64 Å, and opposed in all of the Fe–Fe pairs at 5.43 Å and in all at 7.21 Å. The spins form alternating (011) layers, 4.0 Å apart.", "This is the lowest state found from 11 collinear starts. The list's distances and energies, per Fe, are from rougher runs with fewer k-points, on the structure relaxed from parallel spins. With the two compared states relaxed and with the full k-points, this state lies 22 meV per Fe below parallel spins. The list leaves out further states, from −3.1 up."]}}